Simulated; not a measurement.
{"formula": "BaAg3Ga", "space_group": "Imma", "property": "Bader charges", "method": {"name": "r²SCAN, with Bader's analysis of the density", "program": "our DFT code", "known_error": "In our tests on over 100 crystals, our DFT code's and VASP's mean charges of an element differed by 0.01 e in the median, and by about 0.3 e at most, in perchlorates, where our DFT code's match a calculation with all the electrons."}, "notes": ["A Bader charge is not an oxidation state: in a salt it's usually smaller, and in an alloy it also counts how the atoms share the space.", "Our own script averages the atoms' charges, and gives any maximum of the density on a bond between two like atoms of a non-metal or metalloid to those atoms.", "Electrons between the atoms, as in an electride, count as an atom's unless the density has a maximum there."], "structure": {"cell": {"a": 6.27, "b": 9.87, "c": 8.088}, "sites": [["Ba", "4e", 0, 0.25, 0.429], ["Ag", "4e", 0, 0.25, 0.8971], ["Ag", "8g", 0.25, 0.5436, 0.25], ["Ga", "4a", 0, 0, 0]], "relaxed_in": "r²SCAN", "starting_structure": "a calculated one from the Alexandria database"}, "values": {"mean_charges_e": {"Ba": 1.32, "Ag": -0.44, "Ga": -0.01}, "mean_basin_volumes_Å3": {"Ba": 29.6, "Ag": 25.2, "Ga": 19.9}}, "ground_state": {"method": "r²SCAN", "program": "our DFT code", "energy_above_hull_meV_per_atom": 54, "magnetic_order": "none"}, "notes_on_the_results": {"notes": ["The remaining notes are on the crystal's structure and ground state.", "Another structure of this formula, one from Alexandria in space group Fmm2, lies 24 meV per atom below the crystal."]}, "run_times": {"this_property": ["Our DFT code, r²SCAN single point with Bader charges (10 atoms, 360 k-points): 79 s on 4 vCPUs (Intel Xeon)."]}}